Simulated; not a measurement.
{"material": "amorphous Ga₁₄Sb₆Te₄₆.₄Se₃₃.₆", "family": "chalcogenide glasses", "design": {"Ge": 0, "As": 0, "Sb": 6, "Si": 0, "Ga": 14, "chalcogens": {"Te": 58, "Se": 42}}, "nominal_atomic_percent": {"Ga": 14, "Sb": 6, "Te": 46.4, "Se": 33.6}, "method": "One small cell of this glass, which a learned potential quenched from the melt. r²SCAN-D3 in the DFT code relaxed the atoms without spin, in a cell whose volume the potential had set, and HSE06 was run on the result. A gap lies between a cell's highest filled and lowest empty levels at Γ. The gap without tail states leaves about four orbitals per hundred atoms out of each band. The formation energy is from the elements' crystals, with no correction. The quench is many orders of magnitude faster than any real melt's, and the glass has no hydrogen or pores, so a deposited film may be denser or lighter. This composition may crystallise or unmix when it is really melted. In tests r²SCAN-D3 lowered the potential's resting cells by 20 to 75 meV/atom, so the potential's structures are approximate. No glass with Sb and without Ge was compared with measurements. In such selenides this potential has given Sb four Se at 2.72 Å, where measured Ge–Ga–Sb–Se glasses have three at 2.58 Å, so this network may be its artefact.", "check_against_measurements": "None of these values has been checked against measurements.", "atoms_in_the_cell": {"Ga": 11, "Sb": 5, "Se": 27, "Te": 37}, "shows_crystalline_order": false, "formation_energy_ev_per_atom": -0.143, "r2scan_gap_ev": 0.386, "r2scan_gap_without_tail_states_ev": 1.057, "hse06_gap_ev": 0.563, "hse06_gap_without_tail_states_ev": 1.408, "relaxation": {"converged": true, "steps": 40, "energy_change_ev": -4.308, "largest_force_left_ev_per_angstrom": 0.056}, "structure_from_the_learned_potential": {"cubic_cell_side_angstrom": 13.73, "positions_angstrom": {"Ga": [[0.323, 2.086, 0.56], [2.595, 4.23, 11.454], [3.133, 13.314, 0.197], [7.703, 7.816, 1.455], [1.04, 7.439, 6.098], [4.52, 9.691, 1.146], [5.036, 6.93, 12.535], [5.584, 9.142, 9.41], [7.648, 4.206, 13.422], [6.372, 1.347, 12.902], [10.509, 1.376, 13.214]], "Sb": [[6.623, 11.658, 6.504], [9.103, 7.567, 4.567], [10.575, 1.855, 3.116], [10.757, 10.783, 1.712], [5.079, 8.493, 4.675]], "Se": [[4.15, 3.057, 4.283], [0.154, 9.14, 7.56], [7.058, 0.965, 5.422], [1.161, 12.346, 12.845], [10.164, 8.202, 2.056], [7.459, 6.663, 13.018], [4.76, 13.523, 12.193], [3.661, 7.863, 2.537], [3.452, 7.321, 6.33], [1.643, 0.067, 4.627], [0.207, 5.369, 7.117], [4.437, 11.005, 5.046], [7.139, 3.034, 11.393], [7.011, 10.049, 11.146], [7.102, 6.295, 3.185], [9.972, 4.336, 8.168], [2.528, 1.615, 1.275], [12.613, 6.21, 10.327], [3.497, 11.728, 1.946], [13.586, 4.144, 1.754], [3.962, 9.038, 12.663], [6.833, 9.133, 7.302], [6.851, 10.027, 1.525], [12.279, 0.434, 0.868], [9.279, 3.536, 4.679], [13.637, 7.438, 3.96], [10.483, 9.595, 5.975]], "Te": [[5.14, 12.76, 8.708], [0.309, 2.784, 11.704], [5.016, 6.548, 9.845], [8.315, 6.263, 7.557], [3.789, 4.925, 13.679], [11.052, 1.183, 10.658], [1.131, 9.528, 3.146], [8.822, 11.636, 3.724], [8.428, 13.386, 13.515], [4.262, 0.606, 4.764], [13.726, 8.598, 13.517], [7.614, 0.243, 2.462], [13.181, 2.873, 3.963], [10.629, 13.632, 5.282], [10.128, 3.808, 0.446], [10.341, 5.024, 10.585], [6.682, 2.304, 7.602], [13.233, 9.748, 11.063], [9.419, 12.057, 8.011], [13.086, 12.534, 7.988], [10.837, 10.932, 11.694], [6.072, 2.83, 1.372], [2.012, 2.056, 8.193], [4.111, 2.796, 9.822], [8.58, 0.203, 9.808], [2.207, 6.464, 10.087], [3.456, 10.649, 9.176], [9.212, 9.128, 10.347], [1.597, 11.984, 6.415], [12.521, 1.305, 6.946], [1.191, 0.138, 10.815], [11.546, 8.088, 7.727], [13.317, 5.924, 12.835], [10.977, 5.434, 4.471], [12.757, 11.319, 3.628], [6.192, 4.801, 6.476], [2.164, 3.969, 6.156]]}}, "structure_relaxed_by_dft": {"cubic_cell_side_angstrom": 13.73, "positions_angstrom": {"Ga": [[0.136, 2.026, 0.484], [2.551, 4.022, 11.409], [2.912, 13.13, 0.282], [7.961, 7.989, 1.196], [0.999, 7.416, 6.013], [4.817, 9.645, 1.155], [4.907, 6.795, 12.492], [5.057, 9.029, 9.41], [7.564, 4.304, 13.516], [5.878, 1.553, 13.142], [10.141, 1.595, 13.445]], "Sb": [[6.749, 11.398, 6.537], [10.304, 7.326, 3.779], [10.864, 1.74, 3.276], [11.29, 10.671, 1.296], [5.191, 8.049, 4.892]], "Se": [[4.779, 2.566, 5.369], [13.631, 9.0, 7.483], [8.165, 0.957, 6.229], [0.85, 12.391, 12.958], [10.531, 8.111, 1.223], [7.324, 6.672, 12.947], [4.501, 13.58, 12.325], [4.25, 7.656, 2.489], [3.302, 7.36, 6.562], [2.048, 13.652, 4.63], [0.186, 5.23, 7.215], [4.893, 10.614, 4.876], [6.816, 3.083, 11.54], [6.252, 9.956, 11.305], [7.853, 6.724, 3.214], [10.354, 4.348, 8.411], [2.223, 1.424, 1.412], [10.812, 7.07, 11.279], [3.549, 11.536, 1.972], [13.525, 4.103, 1.661], [3.913, 8.956, 12.768], [6.815, 9.01, 7.668], [7.14, 10.17, 1.058], [11.947, 0.49, 0.925], [10.161, 3.631, 5.25], [0.241, 7.278, 3.774], [10.198, 9.433, 5.322]], "Te": [[5.117, 12.694, 8.487], [0.161, 2.708, 11.646], [4.838, 6.433, 9.85], [8.548, 6.118, 8.039], [3.515, 4.897, 0.004], [10.536, 1.303, 10.872], [1.606, 9.352, 2.821], [9.328, 11.629, 3.072], [7.984, 0.162, 0.343], [4.601, 0.274, 4.327], [0.179, 9.413, 12.31], [7.661, 1.29, 2.908], [0.04, 2.652, 3.793], [10.948, 13.131, 4.903], [10.029, 4.066, 0.599], [10.31, 4.5, 11.019], [6.599, 2.402, 7.443], [12.04, 10.594, 10.769], [9.223, 12.112, 8.677], [13.283, 12.578, 7.758], [9.795, 11.025, 12.382], [5.662, 3.302, 1.459], [1.984, 1.806, 8.173], [4.049, 2.599, 9.825], [7.981, 0.343, 10.266], [1.918, 6.36, 10.283], [3.197, 10.79, 8.812], [8.479, 9.763, 10.055], [1.267, 11.491, 5.817], [12.564, 1.33, 6.925], [0.842, 0.059, 10.839], [11.238, 8.034, 7.25], [13.223, 6.611, 12.035], [12.308, 4.853, 4.963], [13.365, 11.268, 3.318], [6.946, 4.912, 6.154], [2.324, 3.983, 6.505]]}}, "run_times": ["a learned potential's quench at 0.5 K/ps in LAMMPS, 4 melts to a run, 4 runs (399 to 401 atoms): 6,125 to 7,529 s each on 4 vCPUs (AMD EPYC).", "a learned potential's quench of 6 small cells in LAMMPS (80 atoms): 233 s on 4 vCPUs (Intel Xeon).", "r²SCAN-D3 relaxation, 6 runs (80 to 81 atoms): 225 to 657 s each on 16 vCPUs (AMD EPYC, Intel Xeon).", "r²SCAN-D3 single point, 6 runs (80 to 81 atoms): 9 to 50 s each on 16 vCPUs (AMD EPYC, Intel Xeon).", "HSE06 single point, 6 runs (80 to 81 atoms): 36 to 103 s each on 16 vCPUs (AMD EPYC, Intel Xeon)."]}